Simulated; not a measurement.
{"formula": "Ba2MnS4", "space_group": "Pnma", "property": "orbital make-up of the electronic states", "method": {"name": "r²SCAN+rVV10, with Löwdin's projections of the states", "program": "our DFT code", "known_error": "In our tests on 61 crystals, our DFT code and VASP agreed within 0.05 eV on a centre and 1 point on a share nine times in ten, but another choice of orbitals often changes a share by 10 to 60% of itself, and typically moves a centre by 0.1 eV, or by 0.3 for an early metal's d and 0.7 for a metal's p."}, "notes": ["Our DFT code projects the states on free atoms' orbitals, made orthogonal by Löwdin's method, and our own script averages over energy, so counts and shares are approximate.", "A shell's centre is the mean energy of the middle 80% of its filled states, over all its element's atoms, and its marks are the means around their 10% and 90% points. Its count includes its share of the bonds, so a formally empty shell has one too.", "Energies are from the Fermi level, and states are counted down to −12 eV, or −17 for Ba 5p and S 3p. A shell may have gaps between its marks, so its centre is a mean and needn't be a level. Weight in a distant band can pull a mark far out, and the centre too.", "Densities of states are of both spins, and are converged to about 5%, except beside narrow peaks and in dips. Those at the Fermi level are averaged over about 0.1 eV, so beside a steep edge they take in its tail.", "The rest of the states lies in shells that aren't named, such as most elements' outer s, or in no orbital, as between the atoms. Most metals' empty p shells aren't projected on, so their neighbours' counts and shares take in part of that weight.", "The empty d shell of Ba is projected on for the shares, and not for the counts.", "The d shell of Ba is wide enough to take in part of the neighbours' states, so its weight at the Fermi level can be too high.", "These states are calculated without spin–orbit coupling, which would split Ba 5p.", "The remaining notes are on the crystal's structure and ground state.", "Without a U, r²SCAN+rVV10 can turn an insulating sulfide or selenide with moments into a metal, as r²SCAN did GaV₄S₈ in our tests, though most such metals had no gap in HSE06 either.", "r²SCAN+rVV10 can give a metal moments that are too large, or that the real one lacks, and can choose the wrong order."], "values": {"filled_shells": {"Ba 5p": {"electrons_per_atom": 6.0, "centre_eV": -12.83, "lower_mark_eV": -13.7, "upper_mark_eV": -11.8}, "Mn 3d": {"electrons_per_atom": 5.4, "centre_eV": -3.37, "lower_mark_eV": -4.5, "upper_mark_eV": -1.0}, "S 3p": {"electrons_per_atom": 5.0, "centre_eV": -2.74, "lower_mark_eV": -4.4, "upper_mark_eV": -1.2}}, "states_at_the_fermi_level_per_eV_per_atom": 0.25, "mean_states_per_eV_per_atom_in_ranges_from_the_fermi_level": {"−1.5 to 0 eV": 0.45, "−0.3 to 0 eV": 0.28, "0 to 0.3 eV": 0.29, "0 to 1.5 eV": 0.26}, "shares_at_the_fermi_level_percent": {"S 3p": 55, "Mn 3d": 34, "Ba 5d": 6, "the rest": 5}, "states_at_the_fermi_level_per_eV_per_atom_of_its_element": {"Ba 5d": 0.054, "Mn 3d": 0.58, "S 3p": 0.24}}, "structure": {"cell": {"a": 9.066, "b": 6.608, "c": 11.957}, "sites": [["Ba", "4c", 0.0198, 0.25, 0.1658], ["Ba", "4c", 0.3707, 0.25, 0.903], ["Mn", "4c", 0.2741, 0.25, 0.5718], ["S", "4c", 0.0129, 0.25, 0.8933], ["S", "4c", 0.1828, 0.25, 0.4037], ["S", "8d", 0.1736, 0.5118, 0.6455]], "relaxed_in": "r²SCAN+rVV10", "starting_structure": "a calculated one from the Alexandria database"}, "ground_state": {"method": "r²SCAN+rVV10", "program": "our DFT code", "energy_above_hull_meV_per_atom": 61, "magnetic_order": "ferromagnetic"}, "notes_on_the_results": {"notes": ["Within 1.5 eV of the Fermi level the density of states, per eV and atom and averaged over about 0.1 eV, is highest (0.95) at −1.35 eV. Within 1.5 eV of the Fermi level it is lowest (0.095) at −0.65 eV."]}, "run_times": {"this_property": ["Our DFT code, r²SCAN+rVV10 single point with density of states, 2 runs (28 atoms, 72 k-points, 480-point k-mesh for the density of states, spin-polarised): 5.1 to 5.4 min each on 16 vCPUs (AMD EPYC).", "Of these, the runs added for the analysis of the shells (methods run: r²SCAN+rVV10) used 81 vCPU-minutes.", "Of these, the runs added for the analysis of the Fermi level (methods run: r²SCAN+rVV10) used 87 vCPU-minutes.", "A calculation may also rest on runs that weren't added for it."]}}